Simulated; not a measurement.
{"formula": "Ba3Sc4O9", "space_group": "R-3m", "property": "self-trapping of a carrier as a small polaron", "of": {"carrier": "electron"}, "method": {"name": "r²SCAN supercell at one k-point, searched from several distortions in PBEsol, with the carrier's self-interaction avoided by taking its energy from an orbital of the distorted, neutral cell and its forces from a run with a twentieth of it, and corrected for the cell's size", "program": "VASP 6.6.1, with our DFT code for the permittivities, and pydefect 0.10.1 for the correction", "known_error": "In 34 cases in oxides and halides, of which only three were free holes, it agreed with measurement on whether a carrier traps itself."}, "notes": ["The supercell has 64 atoms, and its images lie 10.4 Å apart. In that cell, at one mean-value k-point, away from Γ, VASP relaxed five starting distortions with PBEsol, and then with r²SCAN the lowest that stayed localised. In r²SCAN, at that k-point, the undistorted cell's lowest empty orbital is 44% on Ba, 44% on Sc and 12% on O, counting only what lies within spheres about the atoms, which would miss much of it if it is s-like. The electron's level is the energy of the lowest empty orbital of the distorted, neutral cell.", "The remaining notes are on the crystal's structure and ground state.", "The gap in r²SCAN is typically 20 to 30% too narrow, by our tests."], "caution": "Some of these results are doubtful; see the notes after them.", "values": {"trapping_energy_eV": null}, "structure": {"cell": {"a": 5.789, "c": 23.816}, "sites": [["Ba", "3a", 0, 0, 0], ["Ba", "6c", 0, 0, 0.4211], ["Sc", "6c", 0, 0, 0.1577], ["Sc", "6c", 0, 0, 0.2821], ["O", "9e", 0.5, 0, 0], ["O", "18h", 0.1614, 0.8386, 0.7769]], "relaxed_in": "r²SCAN", "starting_structure": "a calculated one, made by putting other elements into a structure from the Materials Project or the Crystallography Open Database and relaxing it with the learned potential PET-OMat"}, "ground_state": {"method": "r²SCAN", "program": "our DFT code", "energy_above_hull_meV_per_atom": 0, "magnetic_order": "none"}, "notes_on_the_results": {"notes": ["The numbers below aren't settled, and the electron may not be trapped at all, since it is spread over many atoms, and bound only by the correction for the cell's size.", "The electron traps itself, and gains 0.30 eV over a free one at the conduction-band bottom. Its level lies 1.12 eV below that edge, and the distortion costs 0.82 eV of that. In this small cell the electron is on the verge of spreading out, so these numbers are for the lowest-energy structure in which it stayed localised. The true polaron may be a little wider, with a slightly different energy, and its level's depth is less certain than usual.", "22% of its orbital is on one Sc, with 32% in all on two Ba and 11% on another Sc nearby. The first Sc's 6 bonds to O, of 2.06 to 2.25 Å, change by between −0.01 and +0.11 Å.", "These energies already include pydefect's correction for the cell's small size, mostly for the ions' polarisation beyond it. It lowers the electron's energy by 0.36 eV and deepens its level by 0.74 eV, but those parts depend on the supercell, and only the totals belong to the crystal. The correction uses a high-frequency permittivity of 4.2 to 4.5 by axis, and a static permittivity of 24 to 31 by axis.", "Hopping barrier: not settled, since at a hop's midpoint the carrier spreads too far for this cell to show whether it is still bound."]}, "run_times": {"this_property": ["Our DFT code, r²SCAN single point (16 atoms, 49 k-points): 5 s on 4 vCPUs (AMD EPYC).", "Our DFT code, r²SCAN DFPT Γ-point phonons, permittivity and Born charges with their ground state (16 atoms, 49 k-points, further k-points of its own for the field's response): 27 s on 16 vCPUs (AMD EPYC).", "pydefect, finite-size charge corrections, 8 runs: 2 to 4 s each on 4 vCPUs (AMD EPYC), summing to 22 s."]}}